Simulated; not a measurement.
{"formula": "GaSb0.378P0.622", "space_group": "F-43m", "property": "random alloy", "of": {"alloy": "GaSb1-xPx", "x": 0.622}, "method": {"name": "r²SCAN+rVV10 on a special quasirandom cell of 90 atoms, at 0 K and without the entropy of mixing; the gap is HSE06's without spin–orbit coupling, self-consistent on one k-point, plus what a dense mesh adds in the end members, and with degenerate band edges averaged", "program": "The DFT code, and icet 4.0 for the arrangement", "known_error": "In our tests on 14 alloys of tetrahedral semiconductors, the gap (with spin–orbit coupling, where that was calculated) was on average 0.2 eV narrower than the measured one (mostly at low temperature); and outside the nitrides the bowing was on average 0.1 eV off, and usually too small."}, "notes": ["A point with no name holds a band edge of an end member, and in the alloy may lie on a valley's slope.", "The distances are means over each shared site's 4 nearest atoms.", "Our list of phases has no other structure of this formula, so none was compared.", "Coordinates of k are in the reciprocal axes of the conventional cell."], "caution": "Some of these results are doubtful; see the notes after them.", "structure": {"cell": {"a": 5.683}, "sites": [["Ga", "4a", 0, 0, 0], [{"Sb": 0.378, "P": 0.622}, "4c", 0.25, 0.25, 0.25]], "relaxed_in": "r²SCAN+rVV10", "starting_structure": "one between the relaxed GaSb and GaP, both begun in the structure of GaSb, which is a calculated one from the Materials Project"}, "values": {"band_gap_eV": 1.54, "band_gap_with_spin_orbit_eV": 1.41, "gap_type": "direct", "valence_top_at": "Γ", "conduction_bottom_at": "Γ", "gaps_to_the_conduction_edge_at_other_points_eV": {"L": 1.61, "near k = (0.85, 0, 0)": 1.66, "near k = (0.35, 0.35, 0.35)": 1.76}, "bowing_at_this_x_eV": 2.44, "bowing_with_spin_orbit_eV": 2.56, "end_members_gaps_in_this_structure_eV": {"GaSb": 0.87, "GaP": 2.25}, "mixing_energy_meV_per_atom": 54.2, "interaction_parameter_eV_per_shared_site": 0.461, "formation_energy_eV_per_atom": -0.344, "density_g_per_cm3": 4.89, "volume_Å3_per_atom": 22.94, "volume_above_vegards_law_percent": -0.3, "mean_nearest_neighbour_distances_Å": {"Ga–Sb": 2.59, "Ga–P": 2.39}}, "ground_state": {"method": "r²SCAN+rVV10", "program": "dft", "energy_above_hull_meV_per_atom": 54}, "notes_on_the_results": {"notes": ["The valence top is the mean of levels that lie up to 0.24 eV apart in this cell.", "The gap with spin–orbit coupling is HSE06's, less the 0.13 eV that the coupling takes from r²SCAN+rVV10's gap in this cell.", "The bowing is of the gap at Γ, which is 0.87 eV in GaSb and 2.87 in GaP.", "The structure is the supercell's average, in GaSb's symmetry, and the atoms lie up to 0.32 Å from its sites. A learned potential took the relaxation's first steps, and DFT finished it.", "The formation energy is relative to α-Ga, rhombohedral Sb and black P (measured enthalpies start from red P or else from white P, which lies higher)."]}, "run_times": {"this_property": ["r²SCAN+rVV10 single point, 7 runs (2 atoms): from 2 s (6×6×6 k-mesh) to 8 s (9×9×9 k-mesh) on 4 vCPUs, summing to 34 s.", "r²SCAN+rVV10 relaxation, 2 runs (2 atoms, 4 steps): 3 s (6×6×6 k-mesh) and 8 s (7×7×7 k-mesh) on 4 vCPUs.", "r²SCAN+rVV10 relaxation (90 atoms, 2×2×2 k-mesh, 4 steps): 8.4 min on 16 vCPUs (AMD EPYC).", "r²SCAN+rVV10 single point with band energies, 7 runs (2 atoms): from 1 s (6×6×6 k-mesh, bands at 8 k-points) to 14 s (7×7×7 k-mesh, bands at 83 k-points) on 4 vCPUs, summing to 29 s.", "r²SCAN+rVV10 single point with band energies (90 atoms, 1 k-point, bands at 16 k-points): 12 min on 16 vCPUs (Intel Xeon).", "r²SCAN+rVV10+SOC single point with band energies, 4 runs (2 atoms): from 7 s (6×6×6 k-mesh, bands at 8 k-points) to 12 s (6×6×6 k-mesh, with a search for the band edges) on 4 vCPUs, summing to 35 s.", "r²SCAN+rVV10+SOC single point with band energies (90 atoms, 1 k-point, bands at 1 k-point): 32 min on 16 vCPUs (AMD EPYC).", "The learned potential PET-MAD, first guess at the structure, which DFT may not use (2 atoms): 12 s on 4 vCPUs (AMD EPYC).", "The learned potential PET-MAD, relaxations of the shaken end members, with the choice of their supercell (90 atoms): 49 s on 4 vCPUs (AMD EPYC).", "HSE06 single point with band energies, 4 runs (2 atoms, bands at 5 k-points): from 5 s (6×6×6 k-mesh) to 16 s (45 k-points) on 16 vCPUs (AMD EPYC), summing to 43 s.", "icet and the learned potential PET-MAD, search for a special quasirandom structure, and its relaxation to start DFT from (90 atoms): 36 s on 4 vCPUs (AMD EPYC).", "HSE06 single point with unfolded bands (90 atoms, 1 k-point, bands at 5 k-points): 40 min on 16 vCPUs (AMD EPYC).", "Together these used 25 vCPU-hours.", "Of these, the runs added for a random alloy's supercell used 25 vCPU-hours.", "Its runs, timed or not, include those on its pure end members."]}}